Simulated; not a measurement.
{"formula": "La2SbSe5", "space_group": "Pbam", "property": "Bader charges", "method": {"name": "r²SCAN+rVV10, with Bader's analysis of the density", "program": "our DFT code", "known_error": "In our tests on over 100 crystals, our DFT code's and VASP's mean charges of an element differed by 0.01 e in the median, and by about 0.3 e at most, in perchlorates, where our DFT code's match a calculation with all the electrons."}, "notes": ["Sites are numbered by element in the order of the structure's list, and are given only where an element's atoms differ by 0.05 e or more.", "A Bader charge is not an oxidation state: in a salt it's usually smaller, and in an alloy it also counts how the atoms share the space.", "Our own script averages the atoms' charges, and gives any maximum of the density on a bond between two like atoms of a non-metal or metalloid to those atoms.", "Electrons between the atoms, as in an electride, count as an atom's unless the density has a maximum there.", "The values leave out spin–orbit coupling."], "values": {"mean_charges_e": {"La": 1.84, "Sb": 1.11, "Se": -0.96}, "charges_of_unlike_sites_e": {"Se1": -1.03, "Se2": -0.81, "Se3": -1.07}, "mean_basin_volumes_Å3": {"La": 21.2, "Sb": 20.1, "Se": 28.7}}, "structure": {"cell": {"a": 8.068, "b": 11.865, "c": 4.3}, "sites": [["La", "4g", 0.0742, 0.3302, 0], ["Sb", "2b", 0, 0, 0.5], ["Se", "2d", 0, 0.5, 0.5], ["Se", "4g", 0.1971, 0.0666, 0], ["Se", "4h", 0.149, 0.7905, 0.5]], "relaxed_in": "r²SCAN+rVV10", "starting_structure": "a calculated one from the Alexandria database"}, "ground_state": {"method": "r²SCAN+rVV10", "program": "our DFT code", "energy_above_hull_meV_per_atom": 8, "magnetic_order": "none"}, "run_times": {"this_property": ["Our DFT code, r²SCAN+rVV10 single point with Bader charges (16 atoms, 216 k-points): 25 s on 16 vCPUs (AMD EPYC)."]}}